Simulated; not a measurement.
{"formula": "La2CoIr", "space_group": "Amm2", "property": "Bader charges", "method": {"name": "r²SCAN, with Bader's analysis of the density", "program": "our DFT code", "known_error": "In our tests on over 100 crystals, our DFT code's and VASP's mean charges of an element differed by 0.01 e in the median, and by about 0.3 e at most, in perchlorates, where our DFT code's match a calculation with all the electrons."}, "notes": ["Sites are numbered by element in the order of the structure's list, and are given only where an element's atoms differ by 0.05 e or more.", "A Bader charge is not an oxidation state: in a salt it's usually smaller, and in an alloy it also counts how the atoms share the space.", "Our own script averages the atoms' charges, and gives any maximum of the density on a bond between two like atoms of a non-metal or metalloid to those atoms.", "Electrons between the atoms, as in an electride, count as an atom's unless the density has a maximum there.", "The values leave out spin–orbit coupling.", "The remaining notes are on the crystal's structure and ground state.", "r²SCAN puts the magnetic metals Cr, Fe and Co too low in energy beside many of their compounds, so one that has been made can seem unstable, most of all where that element is among its competing phases.", "r²SCAN can give a metal moments that are too large, or that the real one lacks, and can choose the wrong order."], "structure": {"cell": {"a": 4.091, "b": 4.083, "c": 11.625}, "sites": [["La", "2a", 0, 0, 0], ["La", "2b", 0.5, 0, 0.276], ["Co", "2a", 0, 0, 0.7026], ["Ir", "2b", 0.5, 0, 0.5649]], "relaxed_in": "r²SCAN", "starting_structure": "a calculated one from the Alexandria database"}, "values": {"mean_charges_e": {"La": 1.26, "Co": -0.79, "Ir": -1.72}, "charges_of_unlike_sites_e": {"La1": 1.28, "La2": 1.23}, "mean_basin_volumes_Å3": {"La": 23.7, "Co": 21.2, "Ir": 28.4}}, "ground_state": {"method": "r²SCAN", "program": "our DFT code", "energy_above_hull_meV_per_atom": 163, "magnetic_order": "antiferromagnetic"}, "run_times": {"this_property": ["Our DFT code, r²SCAN single point with Bader charges (8 atoms, 540 k-points, spin-polarised): 30 s on 16 vCPUs (AMD EPYC)."]}}